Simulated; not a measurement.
{"formula": "Sr6PuO8", "space_group": "Fm-3m", "property": "magnetic ground state among collinear orders", "method": {"name": "r²SCAN", "program": "dft", "known_error": "On compounds of Ce, Yb and the actinides in our tests, it told rightly whether a magnet has a net moment or is an antiferromagnet in 29 of 41, and gave moments to 30 of 43 that have no magnetic order."}, "notes": ["The moments are spins alone, and a site's is that within a sphere whose radius is about 0.4 of its atom's shortest bond.", "A label such as O2 counts that element's sites, in the structure's order.", "The values with spin–orbit coupling rest on a further run, with no atom moved and the spins started along c. All the others leave it out. A small change in an actinide's spin doesn't show that the coupling matters little.", "A partly filled 5f shell has several states in r²SCAN, and a calculation can end in one that is up to 0.1 eV per atom above the lowest, with another gap and another ranking of the magnetic orders.", "The moments on plutonium are the spins alone, without the orbital moment, which opposes the spin and is usually as large or larger. The real moments on plutonium, and their order, may be quite different, or they may vanish.", "r²SCAN puts the filled 5f levels of plutonium too high and the empty ones too low, so the real gap may be much wider than r²SCAN's, as it was by 1.5 to 2 eV in our tests of three dioxides.", "With spin–orbit coupling a gap in r²SCAN is usually too narrow, so it needn't be nearer the real one than the gap without."], "caution": "Some of these results are doubtful; see the notes after them.", "structure": {"cell": {"a": 10.253}, "sites": [["Sr", "24d", 0, 0.25, 0.25], ["Pu", "4a", 0, 0, 0], ["O", "8c", 0.25, 0.25, 0.25], ["O", "24e", 0.2181, 0, 0]], "relaxed_in": "r²SCAN", "starting_structure": "a calculated one from the Alexandria database"}, "values": {"magnetic_order": "antiferromagnetic", "kind_of_order_is_decided_in_this_method": false, "net_moment_μB_per_formula_unit": 0.0, "site_moments_μB": {"Pu": [3.62, -3.62], "O2": [0.04, -0.04]}, "with_spin_orbit": {"sizes_of_spin_moments_μB": {"Pu": 3.38}}, "without_it_on_the_same_k_points": {"sizes_of_spin_moments_μB": {"Pu": 3.62}}, "list_of_orders": [{"order": "the ground state's order (spins opposed in half of the Pu–Pu pairs at 7.25 Å)", "energy_meV_per_magnetic_atom": -0.4}, {"order": "spins opposed in 2/3 of the Pu–Pu pairs at 7.25 Å", "energy_meV_per_magnetic_atom": 0.0}, {"order": "parallel spins", "energy_meV_per_magnetic_atom": 0}]}, "ground_state": {"method": "r²SCAN", "program": "dft", "energy_above_hull_meV_per_atom": 39}, "notes_on_the_results": {"notes": ["By their coarse meshes of k-points, the list's energies can be several meV off.", "The magnetic order is undecided, since the lowest states are too close to rank with confidence. One of them has a net moment of 4.0 μB per formula unit, and the values are for another. Spins are opposed in half of the Pu–Pu pairs at 7.25 Å and in all at 10.25 Å. The spins form alternating (111) layers, 5.9 Å apart. With its spins parallel, the net moment is 4.00 μB per formula unit, which counts the spin outside the spheres too. The spins lie 7.3 Å or more apart and hardly couple, so they would be paramagnetic at all but the lowest temperatures.", "This is the lowest state found from three collinear starts. The list's distances and energies, per Pu, are from rougher runs with fewer k-points, on the structure relaxed from parallel spins. With the full k-points, and relaxed only where that promised a gain, this state lies 0.4 meV per Pu below parallel spins. Relaxing this order promised next to no gain, so its structure is the one to which the parallel start relaxed. The gap depends on the order: in r²SCAN and on the same k-points, another state, with a net moment of 4.0 μB per formula unit, has a gap that is 0.11 eV narrower."]}}